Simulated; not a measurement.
{"formula": "MoNi14Cu", "space_group": "P4/mmm", "property": "magnetocrystalline anisotropy and orbital moments", "method": {"name": "r²SCAN with spin–orbit coupling, in the projected form, by second variation, summed by tetrahedra, without the spins' canting", "program": "dft", "known_error": "On 20 ferromagnetic metals in our tests, given their measured structures and orders, it had the measured easy direction for 16 and the anisotropy constant within a factor of two for 10, but another order can reverse its sign. r²SCAN has no unique form for spins that can tilt. On 60 random magnets with small cells, in the DFT code but with smearing, older PAW data and coarser k-meshes, the spin–orbit part in its multicollinear form, which we trust less, differed from the projected form's by a median of 21%, and had the other sign for 6."}, "notes": ["These values belong to the calculated collinear order, which may well not be the real one, and another order would have others.", "The anisotropy is for 0 K, and includes the dipolar energy. We haven't tested the orbital moments against measurements.", "An element's sites are numbered as they come in the structure.", "The remaining notes are on the crystal's structure and ground state.", "r²SCAN can give a metal moments that are too large, or that the real one lacks, and can choose the wrong order."], "caution": "Some of these results are doubtful; see the notes after them.", "values": {"anisotropy_constant_MJ_per_m3": 0.1, "anisotropy_energy_meV_per_magnetic_atom": 0.009, "easy_axis": "c", "direction_is_clear_of_the_k_point_error": false, "spin_magnetisation_T": 0.5, "orbital_moments_μB": {"spins along c": {"Mo": 0.0, "Ni1": 0.078, "Ni2": 0.075, "Ni3": 0.046, "Ni4": 0.006, "Ni5": 0.038, "Cu": 0.0}, "spins along a": {"Mo": -0.004, "Ni1": 0.075, "Ni2": 0.079, "Ni3": 0.049, "Ni4": 0.016, "Ni5": 0.034, "Cu": 0.004}}}, "structure": {"cell": {"a": 4.975, "c": 7.012}, "sites": [["Mo", "1a", 0, 0, 0], ["Ni", "1b", 0, 0, 0.5], ["Ni", "1d", 0.5, 0.5, 0.5], ["Ni", "2e", 0, 0.5, 0.5], ["Ni", "2f", 0, 0.5, 0], ["Ni", "8r", 0.2508, 0.2508, 0.2546], ["Cu", "1c", 0.5, 0.5, 0]], "relaxed_in": "r²SCAN", "starting_structure": "a calculated one from the Alexandria database"}, "ground_state": {"method": "r²SCAN", "program": "dft", "energy_above_hull_meV_per_atom": 47, "magnetic_order": "ferromagnetic", "kind_of_order_is_decided_in_this_method": false}, "notes_on_the_results": {"notes": ["Spin–orbit coupling is added to the collinear state by second variation. In r²SCAN the spin moments within atomic spheres are Ni1 1.01, Ni2 0.75, Ni3 0.76, Ni4 0.23, Ni5 0.56 μB.", "The easy axis comes out as c. Spins at right angles to it, along a, cost 0.0090 meV per magnetic atom more, so K = 0.100 MJ/m³, to within about 0.058 from the k-points and how they are summed. K is too near its error, so which direction is easier isn't settled.", "In meV per magnetic atom, the energy along a less that along c is made of +0.0004 from spin–orbit coupling in second variation with smearing, +0.0105 from removing the smearing and −0.0018 from the dipolar fields between the atoms (without a sample's shape). Half the change in each element's spin–orbit energy is Mo −0.0026, Ni +0.0042, Cu −0.0013. That splits what two elements cause together equally between them, and would add up to the first part if second order were exact. The shares leave out what removing the smearing adds, so they are at best a rough guide to which element causes the anisotropy.", "Orbital moments are means over a site's atoms, projected on orthogonalised (Löwdin) atomic orbitals, in second variation, and positive where parallel to the atom's spin.", "The anisotropy field 2|K|/M would be 0.50 T and the hardness 0.71, but no field, magnetic hardness or energy product is given as a value, since K's sign isn't settled.", "The elements' parts nearly cancel, so second variation may be far off a self-consistent result.", "The dipolar part is summed over the spin density of the run without spin–orbit coupling. It leaves out each atom's field on itself, taking an atom to be all the points that lie nearest to it.", "In its projected form, r²SCAN sees the spin density only along the direction that is being tested, so a tilt of the spins away from that direction has no exchange field. Symmetry lets the spins cant when they lie along some of these directions. The projected form leaves out the energy of that canting, which can exceed the whole anisotropy, and reverse its sign.", "The finest k-mesh has 1,728 points. The directions' energies are summed on it by tetrahedra, which have no smearing but converge more slowly with the k-mesh. The density, the spin and orbital moments and the elements' shares have a Gaussian smearing of 0.1 eV. The PAW data and the cutoff, of 528 eV, are the defaults of the DFT code.", "The remaining notes are on the crystal's structure and ground state.", "The magnetic order is undecided, since the lowest states are too close to rank with confidence."]}, "run_times": {"this_property": ["r²SCAN single point (16 atoms, 216 k-points, spin-polarised): 51 s on 4 vCPUs (Intel Xeon).", "NumPy and SciPy, dipolar sum over the spin density: 12 s on 4 vCPUs (Intel Xeon).", "r²SCAN single point with force-theorem magnetic anisotropy, continued from the converged state (16 atoms, 216 k-points, 1,728-point k-mesh for the non-self-consistent bands, spin-polarised): 8.1 min on 4 vCPUs (Intel Xeon).", "Together these used 37 vCPU-minutes."]}}